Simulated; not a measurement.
{"what": "Modifying a surface, as before an etch: added Cl, on bare Ge(111), with adatoms and rest atoms (2×2)", "coverage": "18 Cl atoms in the cell, which is 10.8 per nm², or 3/2 for each (1×1) cell of the unreconstructed face", "series": "The coverage changes, through 2, 4, 6, 8, 12, 16, 18 and 24 in the cell.", "method": "Plane-wave PAW DFT in our DFT code, with a smooth cutoff centred on 570 eV, a Γ-centred 3×3 mesh, a dipole correction, and Gaussian smearing of 0.02 eV, extrapolated to zero. Slabs and gases were relaxed in r²SCAN+rVV10. RPBE, rev-vdW-DF2 and HSE06 are single points on the r²SCAN+rVV10 structures and lattice, and of those only rev-vdW-DF2 has dispersion. The cell keeps the untreated lattice, so a modified layer can be strained. Energies have no zero-point, thermal or spin–orbit terms, and none is a barrier. Each slab's energy had a search for lower electronic states, spin-polarised ones included (a lighter one in HSE06). Each gas is the lowest of a few shapes, in each functional's own lowest spin, which needn't be the measured ground state.", "starting_surface": "Ge₇₅H₁₂, over 166.3 Å². The slab was cut from the bulk crystal, with 3 bilayers, adatoms on T4 sites and an H-capped back. The lowest bilayer and its H are held. The (2×2) pattern is a model of the real face's larger c(2×8) reconstruction.", "search": "Basin hopping with short anneals, on the learned potentials PET-MAD-XS and PET-MAD-S (1.6), which have no spin, tried 19,008 structures, with the added atoms on the surface, in its bonds and beneath it. From the lowest, 200 more were tried on another learned potential. In at least one round the lowest there didn't count, as part of its layer had come off or stood too high. The lowest structures on like materials and at a neighbouring coverage (after a further search) were also tried here, first on a learned potential. The surface's own atoms could move, but none was added or lost. A structure didn't count if a molecule had come off, if two like added atoms had bonded, if one lay among the held atoms, or if it stood over 6 Å above the starting top. DFT calculated 21 of them and relaxed 9, with PET-MAD-S choosing the optimiser's steps. The lowest in this cell needn't be the real surface's form, nor one that it can reach.", "known_errors": "This kind's check against measurements passed for structures, and missed for energies and levels. In r²SCAN+rVV10, 25 bond lengths of adatoms on metals, Si and Ge were off by a mean 1.3% (0.03 Å), and the commonest site was right in all 30 layers, though for I on Ni(100) the lowest structure was a rebuilt one, and not the measured overlayer. It overbound H, O, Cl and I on metals by a mean 12% of the bond to the free atom (0.41 eV in 14 cases, against a mark of 8%), and by 28% in the four with a halogen. On those 14, rev-vdW-DF2 erred by 12% and RPBE by 5%. They take the lowest calculated coverage, which can be below the measured one. In r²SCAN+rVV10, eight changes of a work function, ionisation energy or electron affinity were off by a mean 38% (0.51 eV, against a mark of 25%), and 11 of 12 measured signs were right. The largest error was 87% (2.6 eV), for O on diamond, where the search found a rebuilt layer that the real surface needn't have. No binding energy was checked on a semiconductor. Against nine measured enthalpies of reactions among main-group gases, the bare electronic energies were off by a mean 2% (0.16 eV) in r²SCAN+rVV10, 8% in RPBE, 5% in rev-vdW-DF2 and 2% in HSE06. Against four of tungsten's fluorides, which also lack spin–orbit coupling, r²SCAN+rVV10 overbound by a mean 7% (0.9 eV). Removal energies haven't been checked against measurements, and aren't etch rates. They can jump by several eV between coverages, with how well the hole heals. Of about 1,600 whose remaining atoms another calculation also reached, a fifth were over 10% lower with the rest in its lowest known form. RPBE's removal energies can be far below the others'. In one test each on Si, TiN and HfO₂, relaxing the slabs in RPBE at its own volume raised them by 1, 5 and 19% (up to 0.65 eV), which closed under a fifth of that difference. A second search, twice as hard and from another seed, ended over 0.05 eV a cell above or below the first in 3 of 78 plain overlayers, and in 33 of 76 rebuilt layers. Those 33 differed by a median 3% of the mean reaction energy (0.04 eV), and four by over 10%. On the same structures and one k-point, VASP differed from our DFT code by a mean 0.7% in both 173 reaction energies (0.01 eV) and 100 removal energies (0.03 eV). Lower structures can still have been missed. A rebuilt layer's shift of levels depends on the structure that its search ended in, which all the methods share. In 76 such layers a second search moved it by a mean 22% (0.24 eV) in r²SCAN+rVV10, and by up to 2 eV, with a change of sign. It moved 78 plain overlayers' shifts by a mean 4%, and seven of those by 0.05 to 0.5 eV.", "lowest_structure_in_r²SCAN+rVV10": "Back bonds broken in the cell: 11. Added atoms that lie beneath a neighbour: 0. Atoms other than H, N, O, S and halogens that lie over 1.2 Å from the starting places that they best match: 3 Ge (up to 5.9 Å; 3 lifted by over 1.5 Å, and at most 3.4). New bonds among the surface's own atoms: 2 Ge–Ge.", "reaction_energies_eV (negative is downhill)": [{"reaction": "1/2 Cl₂(g) → Cl(surface)", "mean_from_the_starting_surface": {"r²SCAN+rVV10": -1.93, "RPBE": -1.44, "rev-vdW-DF2": -1.7, "HSE06": -1.74}, "methods_on_its_sign": "they agree", "mean_from_16_to_18_in_the_cell": {"r²SCAN+rVV10": -1.12, "RPBE": -0.8, "rev-vdW-DF2": -1.01, "HSE06": -0.93}}, {"reaction": "Cl(g) → Cl(surface)", "mean_from_the_starting_surface": {"r²SCAN+rVV10": -3.24, "RPBE": -2.74, "rev-vdW-DF2": -3.11, "HSE06": -3.04}, "methods_on_its_sign": "they agree"}, {"reaction": "HCl(g) → Cl(surface) + 1/2 H₂(g)", "mean_from_the_starting_surface": {"r²SCAN+rVV10": -0.97, "RPBE": -0.54, "rev-vdW-DF2": -0.84, "HSE06": -0.76}, "methods_on_its_sign": "they agree"}], "taking_off_an_atom": {"about": "The energy to take one atom of the surface into the gas, alone or with ligands from within 5 Å. PET-MAD-S ranked up to 12 unlike atoms that have enough within that reach, mostly with only their own and the nearest others, and DFT relaxed what the easiest of those left behind. That had no further search, so each value is an upper bound on its reaction's energy in this cell. A lone atom was taken from a modified site. Bonds and moves are net changes, since a like atom can drop into the hole. Only these products were tried.", "from_this_surface": [{"leaves_as": "GeCl₃(g)", "its_unpaired_electrons_in_r²SCAN+rVV10": 1, "energy_eV": {"r²SCAN+rVV10": 1.48, "RPBE": 0.17, "rev-vdW-DF2": 1.29, "HSE06": 0.91}, "methods_on_the_sign": "they agree", "bonds_cut": {"Ge–Ge": 1}, "its_ligands": "It had 3 of its 3 ligands already. For this product no atom was tried with its neighbours' ligands, which could cost less.", "atoms_tried": 2, "largest_move_of_the_rest_Å": 1.32}, {"leaves_as": "GeCl₂(g)", "its_unpaired_electrons_in_r²SCAN+rVV10": 0, "energy_eV": {"r²SCAN+rVV10": 0.41, "RPBE": -0.48, "rev-vdW-DF2": 0.17, "HSE06": -0.05}, "methods_on_the_sign": "they disagree, though the two with dispersion agree", "bonds_cut": {"Ge–Ge": 1, "Ge–Cl": 1}, "net_bonds_gained_by_the_rest": {"Ge–Cl": 1}, "its_ligands": "It had 2 of its 2 ligands already.", "atoms_tried": 3, "largest_move_of_the_rest_Å": 2.53}, {"leaves_as": "GeCl₄(g)", "its_unpaired_electrons_in_r²SCAN+rVV10": 0, "energy_eV": {"r²SCAN+rVV10": 0.38, "RPBE": -1.14, "rev-vdW-DF2": 0.03, "HSE06": -0.38}, "methods_on_the_sign": "they disagree", "bonds_cut": {"Ge–Ge": 1, "Ge–Cl": 1}, "net_bonds_gained_by_the_rest": {"Ge–Cl": 1}, "its_ligands": "It had 3 of its 4 ligands, and took 1 from other atoms.", "atoms_tried": 3, "largest_move_of_the_rest_Å": 1.94, "with_the_rest_in_its_lowest_known_form": {"about": "Another calculation reached a lower structure of the remaining atoms, by taking GeCl₂ off the surface with added Cl (16 in the cell). Getting there from this one may take several hops, which weren't calculated.", "energy_eV": {"r²SCAN+rVV10": -0.19, "RPBE": -0.92, "rev-vdW-DF2": -0.08, "HSE06": -0.78}}}], "from_the_starting_surface": [{"leaves_as": "Ge(g)", "its_unpaired_electrons_in_r²SCAN+rVV10": 2, "energy_eV": {"r²SCAN+rVV10": 4.41, "RPBE": 3.93, "rev-vdW-DF2": 4.42, "HSE06": 4.14}, "methods_on_the_sign": "they agree", "bonds_cut": {"Ge–Ge": 4}, "atoms_tried": 5, "largest_move_of_the_rest_Å": 0.51}]}, "the_modified_layer": {"about": "All in r²SCAN+rVV10, as means over each group. For the surface's own atoms, two numbers are the values before and after the modification. Bonds are judged by distance. A back bond joins two of the starting surface's atoms, other than H and terminal groups, and counts as broken once it's 25% longer or another atom has gone into it. ICOHP (more negative for a stronger covalent bond, and not a bond energy) and the bond order ICOBI come from our DFT code's own, still provisional projection, and compare only between bonds of the same elements. Bader's charges are left out where their basins are in doubt. Löwdin's depend on the projection, and show only trends.", "added_atoms": [{"atoms": "18 Cl, bonded to 1 Ge", "height_over_those_Å": 1.54, "Bader_charge_e": -0.51, "Löwdin_charge_e": -0.19, "Cl–Ge": {"length_Å": 2.151, "ICOHP_eV": -6.46, "ICOBI": 0.89}}], "lowest_and_highest_added_atom_over_the_starting_top_Å": [0.69, 5.32], "mean_distance_to_the_nearest_like_added_atom_Å": {"Cl": 3.37}, "the_surface's_atoms": [{"atoms": "11 Ge, bonded to 1 Cl of the added atoms", "rise_Å": -0.15, "Bader_charge_e": [-0.02, 0.51], "change_of_Löwdin_charge_e": 0.34, "back_bonds_an_atom": {"before": 3.7, "kept": 3.0, "broken": 0.7}, "kept_back_bonds": {"to": "Ge", "length_Å": [2.494, 2.436], "ICOHP_eV": [-4.78, -5.28], "ICOBI": [0.858, 0.861]}}, {"atoms": "1 lifted Ge, bonded to 1 Cl of the added atoms", "rise_Å": 1.66, "Bader_charge_e": [0.14, 0.62], "change_of_Löwdin_charge_e": 0.17, "back_bonds_an_atom": {"before": 4.0, "kept": 1.0, "broken": 3.0, "new": {"Ge": 2.0}}, "kept_back_bonds": {"to": "Ge", "length_Å": [2.632, 2.629], "ICOHP_eV": [-3.6, -4.3], "ICOBI": [0.765, 0.785]}}, {"atoms": "2 lifted Ge, bonded to 3 Cl of the added atoms", "rise_Å": 3.26, "Bader_charge_e": [0.14, 1.45], "change_of_Löwdin_charge_e": 0.68, "back_bonds_an_atom": {"before": 4.0, "kept": 0.0, "broken": 4.0, "new": {"Ge": 1.0}}}], "broken_back_bonds_in_the_cell": 11}, "levels_eV": {"about": "The edges are the highest filled and lowest empty levels on the mesh, from the vacuum over the top face. The whole slab's are often states of its untreated back, so the upper half's take only levels with a third or more of their weight above about the starting slab's middle, and can jump by 1 eV or more as a level crosses that share. They are a thin slab's, which may be surface states, and aren't the bulk's ionisation energy or electron affinity.", "edges": {"r²SCAN+rVV10": {"before": {"whole_slab": [-4.66, -4.32], "upper_half": [-4.66, -4.32]}, "after": {"whole_slab": [-6.5, -5.78], "upper_half": [-6.5, -5.78]}}, "HSE06": {"before": {"whole_slab": [-4.73, -4.1], "upper_half": [-4.73, -4.1]}, "after": {"whole_slab": [-6.75, -5.66], "upper_half": [-6.75, -5.66]}}}, "rise_of_the_vacuum_level_over_the_held_atoms'_potential": {"r²SCAN+rVV10": 1.79, "RPBE": 1.82, "rev-vdW-DF2": 1.81, "HSE06": 1.96}}, "other_structures": {"others_that_r²SCAN+rVV10_relaxed_to_within_0.01_to_0.2_eV_a_cell": 2, "some_with_other_sites_or_bonds (which needn't be the next lowest)": [{"r²SCAN+rVV10_energy_above_this_one_eV_a_cell": 0.02, "added_atoms": "18 Cl bonded to 1 Ge. Broken bonds of the surface's own: 10. New ones: 1."}]}, "structure": {"about": "Relaxed in r²SCAN+rVV10, in Cartesian Å, and without its 60 deepest atoms.", "cell": [[13.856, 0.0, 0.0], [-6.928, 12.0, 0.0], [0.0, 0.0, 30.0]], "added": ["Cl 4.40 1.64 17.52", "Cl 1.40 3.02 16.78", "Cl 4.42 4.85 16.21", "Cl 7.21 2.07 15.65", "Cl -1.62 11.17 15.51", "Cl 1.41 5.82 15.02", "Cl 2.11 0.65 14.21", "Cl 10.39 5.95 12.99", "Cl -3.37 9.72 12.98", "Cl 10.27 2.05 12.97", "Cl 3.32 9.91 12.97", "Cl -0.02 8.07 12.97", "Cl 6.98 8.02 12.96", "Cl 6.84 4.02 12.95", "Cl -0.07 3.67 12.95", "Cl 6.26 11.85 12.92", "Cl 7.00 0.02 12.89", "Cl 3.83 6.09 12.89"], "others": ["Ge 5.21 1.31 15.57", "Ge 2.60 4.08 15.36", "Ge 3.54 2.23 13.86", "Ge 3.54 2.08 11.23", "Ge -3.45 9.99 10.85", "Ge 6.86 12.00 10.85", "Ge -3.46 6.01 10.84", "Ge 3.47 10.01 10.83", "Ge 10.39 2.02 10.83", "Ge 0.00 8.03 10.82", "Ge 6.94 8.01 10.81", "Ge 0.01 3.97 10.80", "Ge 6.93 4.02 10.79", "Ge 3.51 6.03 10.75", "Ge 6.95 0.02 10.74", "Ge 2.34 0.09 10.31", "Ge 2.37 3.97 10.15", "Ge 5.73 2.03 10.09", "Ge -1.14 6.00 10.09", "Ge 9.25 4.02 10.04", "Ge 2.31 8.02 10.03", "Ge -4.61 8.01 10.03", "Ge -1.16 10.02 10.03", "Ge 9.27 0.01 10.02", "Ge 5.78 10.00 10.02", "Ge 12.69 2.00 10.01", "Ge 5.80 6.02 9.98"]}, "beyond_DFT": {"method": "The RPA is exact exchange and the random-phase approximation's correlation on PBEsol's orbitals, in our DFT code, as single points without spin on the r²SCAN+rVV10 structures, and rSE adds renormalised single excitations. The slabs have one shifted k-point, or 2×2 where that needed a large correction, and 10 Å or more of vacuum, and the response a cutoff of 200 eV, with our DFT code's own corrections for the mesh and that cutoff. A 2×2 mesh moved three such energies by at most 2%, and six with large corrections by 1 to 22% (about 0.02 eV at most). 400 eV moved three on Si(100) by about 1%. These values haven't been checked against measurements.", "k_mesh": "1×1", "reaction": "1/2 Cl₂(g) → Cl(surface)", "mean_from_the_starting_surface_eV": {"RPA": -1.79, "RPA+rSE": -1.91}}, "run_times": ["r²SCAN+rVV10 relaxation of the starting surface in our DFT code, with other functionals' single points (87 atoms): 3,707 s on 16 vCPUs (Intel Xeon Platinum 8375C).", "r²SCAN+rVV10 relaxations of a gas in our DFT code, with other functionals' single points, 8 runs (1 to 5 atoms): 29 to 517 s each on 8 vCPUs (AMD EPYC).", "relaxations with the treatment undone, on the learned potential PET-MAD-S (1.6): 42 s on 16 vCPUs (AMD EPYC 9755).", "r²SCAN+rVV10 relaxations of the surfaces that products leave behind, in our DFT code, with other functionals' single points, 2 runs (86 to 101 atoms): 7,124 to 8,936 s each on 32 vCPUs (AMD EPYC 9755, Intel Xeon 6975P-C).", "HSE06 single points in our DFT code, from r²SCAN+rVV10's states, 2 runs (87 to 105 atoms): 128 to 262 s each on one H100.", "basin hopping on the learned potentials PET-MAD-XS and PET-MAD-S (1.6), 3 runs (105 atoms): 2,634 to 3,957 s each on 16 vCPUs (AMD EPYC, Intel Xeon).", "random changes to structures, with no calculation: 6 s on 4 vCPUs (Intel Xeon).", "relaxations with a learned potential, and not DFT, 3 runs (105 atoms): 1 to 22 s each on one shared H100.", "r²SCAN+rVV10 relaxations of a coverage's candidates in our DFT code, with other functionals' single points, 2 runs (105 atoms): 4,044 to 9,202 s each on 16 vCPUs (Intel Xeon 6975P-C).", "the RPA on PBEsol's orbitals, in our DFT code, 3 runs (2 to 105 atoms): 15 to 139 s each on one H100."]}